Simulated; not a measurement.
{"formula": "VFe2Zn", "space_group": "P4/mmm", "property": "Bader charges", "method": {"name": "r²SCAN, with Bader's analysis of the density", "program": "our DFT code", "known_error": "In our tests on over 100 crystals, our DFT code's and VASP's mean charges of an element differed by 0.01 e in the median, and by about 0.3 e at most, in perchlorates, where our DFT code's match a calculation with all the electrons."}, "notes": ["A Bader charge is not an oxidation state: in a salt it's usually smaller, and in an alloy it also counts how the atoms share the space.", "Our own script averages the atoms' charges, and gives any maximum of the density on a bond between two like atoms of a non-metal or metalloid to those atoms.", "Electrons between the atoms, as in an electride, count as an atom's unless the density has a maximum there.", "The remaining notes are on the crystal's structure and ground state.", "r²SCAN puts the magnetic metals Cr, Fe and Co too low in energy beside many of their compounds, so one that has been made can seem unstable, most of all where that element is among its competing phases.", "r²SCAN can give a metal moments that are too large, or that the real one lacks, and can choose the wrong order."], "values": {"mean_charges_e": {"V": 0.91, "Fe": -0.35, "Zn": -0.22}, "mean_basin_volumes_Å3": {"V": 10.1, "Fe": 13.3, "Zn": 13.1}}, "structure": {"cell": {"a": 3.028, "c": 5.442}, "sites": [["V", "1a", 0, 0, 0], ["Fe", "2h", 0.5, 0.5, 0.2408], ["Zn", "1b", 0, 0, 0.5]], "relaxed_in": "r²SCAN", "starting_structure": "a calculated one from the Alexandria database"}, "ground_state": {"method": "r²SCAN", "program": "our DFT code", "energy_above_hull_meV_per_atom": 121, "magnetic_order": "antiferromagnetic"}, "run_times": {"this_property": ["Our DFT code, r²SCAN single point with Bader charges (8 atoms, 2,048 k-points, spin-polarised): 28 s on 16 vCPUs (AMD EPYC)."]}}